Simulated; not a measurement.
{"material": "amorphous Hf₆₇Si₂₀Zr₁₃ oxynitride with 27% N", "family": "amorphous high-κ oxides", "design": {"base": "Hf", "second": "Zr", "second_percent": 13, "third": "Si", "third_percent": 20, "fourth": null, "fourth_percent": 0, "nitrogen": 27}, "nominal_atomic_percent": {"Hf": 24.26, "N": 17.22, "O": 46.57, "Si": 7.24, "Zr": 4.71}, "method": "One cell of this glass, which learned potentials quenched from the melt and DFT then relaxed. One cell's values scatter about the glass's. Springs kept the hot anions from pairing. So fast a quench leaves more disorder than a real glass has, and the composition may really crystallise or unmix. VASP then calculated the cells in r²SCAN+rVV10 at one k-point, without spin. A cell counts as relaxed if no force is over 0.15 eV/Å. A learned potential proposes how the ions follow a strain or a field, and directions in which it slides are pinned. That can leave one cell's modulus a fifth too high. The moduli are Voigt's averages, an upper bound. Neighbours are counted within 1.32 times the cation's usual distance to its three nearest anions, and their means are over the cations. The mean bond length averages each kind of bond's median. The formation energy is from the elements' crystals and molecules, whose runs had their own cutoff and k-meshes, with no correction. The electrons' responses are plain r²SCAN's. The spectrum is of independent electrons on a finer mesh, with the empty bands raised by HSE06's shift. Tauc's line is fitted where α is 30,000 to 200,000 per cm, and no gap is given where it ends well below the cells' lowest transitions. The index is at 633 nm, from ε∞ in a finite field, with that spectrum's dispersion.", "check_against_measurements": {"summary": "Against measurements on dense films and bulk glasses of oxides and oxynitrides, this method's mean error, and its root-mean-square error in a change, were: density 1% low and 5% (45 cases); Young's modulus 18% low and 21% (29 cases); index 1% high and 3% (34 cases); dielectric constant κ 3% low and 37% (76 cases); Tauc gap 13% low and 23% (31 cases, and 1 with no value). Over amorphous materials of all sorts, they were 1% high and 2% for 50 bond lengths, and 1% high and 13% for 53 coordination numbers. No formation energy or thermal conductivity was compared.", "properties": {"density": {"bar": "met", "least_change_taken_as_resolved": "12%"}, "Young's modulus": {"bar": "missed, with an error in a change of 21% (23% among films), against a bar of 11% and 64% for predicting no change", "least_change_taken_as_resolved": "26%"}, "refractive index": {"bar": "missed, with an error in a change of 4.1% among films, against a bar of 3.5% and 19% for predicting no change", "least_change_taken_as_resolved": "7%"}, "dielectric constant κ": {"bar": "missed, with an error in a change of 37% (45% among films), against a bar of 15% and 90% for predicting no change", "least_change_taken_as_resolved": "57%"}, "Tauc gap": {"bar": "missed, with an error in a change of 23%, against a bar of 9% and 39% for predicting no change", "least_change_taken_as_resolved": "26%"}, "mean bond length": {"bar": "missed, with an error in a change of 2.7% among films, against a bar of 2% and 22% for predicting no change", "least_change_taken_as_resolved": "4%"}, "mean coordination number": {"bar": "missed, with an error in a change of 13% (15% among films), against a bar of 10% and 69% for predicting no change", "least_change_taken_as_resolved": "17%"}}}, "atoms_in_the_cell": {"Hf": 25, "N": 18, "O": 49, "Si": 8, "Zr": 5}, "density_g_per_cm3": 7.588, "youngs_modulus_gpa": 144.634, "mean_coordination": 5.553, "mean_bond_length_angstrom": 2.06, "formation_energy_ev_per_atom": -2.955, "static_dielectric_constant": 17.875, "refractive_index": 2.159, "tauc_gap_ev": 3.938, "bulk_modulus_gpa": 129.179, "shear_modulus_gpa": 55.061, "electronic_dielectric_constant": 4.466, "hse06_gap_between_levels_at_gamma_ev": 3.734, "failures": [], "structure_from_the_learned_potential": {"cubic_cell_side_angstrom": 11.042, "positions_angstrom": {"Hf": [[9.697, 8.981, 6.485], [4.217, 1.299, 6.264], [4.187, 8.598, 6.902], [8.022, 2.181, 5.546], [2.078, 0.048, 1.961], [1.659, 4.039, 1.657], [5.085, 6.044, 2.63], [4.023, 3.251, 8.949], [7.852, 3.081, 1.992], [2.453, 7.099, 1.267], [1.648, 6.927, 7.429], [7.823, 9.064, 0.756], [8.168, 5.532, 4.989], [4.818, 5.198, 6.429], [8.209, 1.184, 9.779], [9.746, 5.99, 1.686], [5.044, 8.33, 10.726], [10.819, 1.585, 0.402], [10.84, 9.462, 0.799], [6.953, 8.723, 4.431], [1.607, 3.303, 6.876], [0.533, 0.569, 5.365], [6.92, 10.685, 7.094], [4.926, 0.534, 10.408], [2.032, 9.465, 9.737]], "N": [[1.175, 10.9, 10.999], [6.964, 7.356, 11.003], [1.534, 8.861, 2.029], [7.593, 5.607, 8.968], [8.511, 1.108, 7.539], [0.723, 5.958, 9.093], [3.63, 3.433, 6.35], [3.611, 6.562, 7.153], [8.794, 1.879, 0.668], [10.105, 1.756, 4.463], [10.117, 4.63, 5.019], [6.037, 10.081, 0.481], [1.238, 3.813, 3.952], [4.426, 7.553, 1.511], [2.003, 3.575, 8.768], [7.656, 9.708, 2.681], [8.192, 10.33, 5.397], [4.562, 2.617, 10.721]], "O": [[3.088, 8.527, 5.199], [6.044, 1.992, 1.687], [0.666, 5.853, 1.483], [0.201, 8.393, 10.047], [10.56, 0.02, 2.016], [5.383, 9.906, 4.011], [2.142, 1.332, 6.251], [0.47, 7.997, 6.188], [5.477, 8.018, 8.685], [10.322, 1.299, 9.413], [2.867, 7.803, 10.449], [7.954, 3.824, 6.786], [4.133, 1.424, 8.427], [4.757, 4.936, 4.42], [2.539, 4.989, 11.004], [4.754, 10.543, 6.92], [8.152, 4.912, 0.781], [6.178, 8.627, 6.338], [9.103, 10.222, 10.813], [3.038, 5.505, 2.555], [9.522, 6.413, 10.571], [6.653, 5.998, 6.433], [7.647, 3.745, 4.096], [9.599, 8.035, 1.473], [3.959, 0.26, 1.455], [1.252, 1.978, 1.776], [8.505, 7.555, 5.71], [2.306, 8.893, 7.862], [3.525, 3.097, 2.081], [6.441, 6.867, 3.828], [0.43, 3.619, 10.945], [1.346, 5.269, 6.221], [0.863, 6.678, 3.977], [9.982, 3.73, 2.428], [4.226, 1.685, 4.266], [10.937, 2.228, 6.986], [5.62, 4.132, 8.047], [5.755, 4.422, 1.599], [7.6, 1.318, 3.464], [7.549, 2.987, 9.38], [8.163, 9.319, 7.935], [6.274, 1.492, 6.127], [9.692, 7.436, 8.104], [3.925, 10.009, 9.837], [6.504, 0.308, 9.164], [10.854, 10.75, 7.177], [1.816, 10.882, 3.972], [8.855, 6.285, 3.324], [10.667, 9.838, 4.677]], "Si": [[10.148, 1.078, 7.802], [7.284, 4.116, 8.272], [7.857, 5.993, 10.563], [1.34, 4.602, 9.921], [10.524, 3.333, 3.949], [4.899, 3.071, 1.218], [10.504, 7.031, 9.425], [0.608, 5.314, 4.751]], "Zr": [[1.397, 8.646, 4.25], [3.437, 3.459, 4.157], [5.875, 11.023, 2.507], [7.275, 7.434, 7.836], [9.062, 10.942, 3.544]]}}, "structure_relaxed_by_dft": {"cubic_cell_side_angstrom": 11.058, "positions_angstrom": {"Hf": [[9.705, 9.007, 6.497], [4.216, 1.278, 6.286], [4.198, 8.601, 6.914], [8.014, 2.184, 5.554], [2.08, 0.06, 1.971], [1.679, 4.042, 1.657], [5.11, 6.013, 2.639], [4.02, 3.257, 8.943], [7.852, 3.09, 1.985], [2.467, 7.096, 1.281], [1.646, 6.94, 7.416], [7.835, 9.082, 0.747], [8.159, 5.568, 4.975], [4.84, 5.2, 6.44], [8.227, 1.178, 9.799], [9.768, 6.003, 1.686], [5.043, 8.34, 10.736], [10.844, 1.6, 0.396], [10.862, 9.482, 0.815], [6.973, 8.735, 4.444], [1.587, 3.321, 6.883], [0.518, 0.589, 5.371], [6.911, 10.699, 7.122], [4.932, 0.536, 10.445], [2.042, 9.491, 9.744]], "N": [[1.174, 10.925, 11.019], [6.996, 7.379, 10.962], [1.542, 8.878, 2.04], [7.626, 5.604, 8.965], [8.519, 1.107, 7.542], [0.736, 5.973, 9.094], [3.629, 3.429, 6.377], [3.616, 6.557, 7.159], [8.813, 1.884, 0.672], [10.094, 1.775, 4.472], [10.124, 4.667, 5.013], [6.033, 10.075, 0.496], [1.228, 3.818, 3.955], [4.461, 7.519, 1.502], [1.996, 3.574, 8.775], [7.672, 9.714, 2.687], [8.201, 10.342, 5.405], [4.535, 2.62, 10.727]], "O": [[3.084, 8.54, 5.218], [6.059, 1.956, 1.629], [0.675, 5.857, 1.506], [0.219, 8.402, 10.084], [10.6, 0.018, 2.035], [5.396, 9.913, 4.039], [2.141, 1.347, 6.238], [0.46, 8.023, 6.188], [5.474, 8.018, 8.686], [10.334, 1.321, 9.426], [2.882, 7.845, 10.494], [7.95, 3.822, 6.791], [4.135, 1.425, 8.442], [4.757, 4.928, 4.436], [2.541, 5.01, 11.018], [4.756, 10.551, 6.963], [8.161, 4.931, 0.785], [6.193, 8.655, 6.356], [9.12, 10.254, 10.841], [3.066, 5.499, 2.552], [9.552, 6.41, 10.582], [6.663, 6.02, 6.45], [7.665, 3.756, 4.095], [9.615, 8.046, 1.447], [3.965, 0.257, 1.459], [1.266, 1.989, 1.773], [8.519, 7.57, 5.72], [2.323, 8.884, 7.877], [3.55, 3.094, 2.097], [6.461, 6.851, 3.855], [0.434, 3.637, 10.965], [1.336, 5.278, 6.225], [0.902, 6.698, 3.985], [9.969, 3.745, 2.431], [4.244, 1.675, 4.278], [10.949, 2.229, 6.978], [5.631, 4.133, 8.058], [5.793, 4.387, 1.609], [7.584, 1.315, 3.473], [7.553, 2.981, 9.399], [8.171, 9.337, 7.951], [6.27, 1.482, 6.15], [9.719, 7.475, 8.133], [3.939, 10.032, 9.843], [6.518, 0.3, 9.197], [10.865, 10.771, 7.19], [1.809, 10.908, 3.98], [8.877, 6.334, 3.325], [10.674, 9.872, 4.692]], "Si": [[10.157, 1.088, 7.815], [7.294, 4.11, 8.285], [7.881, 5.996, 10.563], [1.345, 4.61, 9.927], [10.518, 3.356, 3.957], [4.907, 3.051, 1.207], [10.538, 7.049, 9.447], [0.604, 5.331, 4.749]], "Zr": [[1.385, 8.68, 4.263], [3.438, 3.442, 4.18], [5.881, 11.028, 2.524], [7.287, 7.449, 7.865], [9.065, 10.973, 3.543]]}}, "run_times": ["melt and quench on the learned potential PET-MAD-S 1.6 (with VASP's single points, to correct its pressure), 6 runs (97 to 105 atoms): 3,689 to 7,613 s each on 4 vCPUs (AMD EPYC, Intel Xeon).", "r²SCAN+rVV10 relaxation in VASP, 6 runs (97 to 105 atoms): 313 to 860 s each on 16 vCPUs (AMD EPYC, Intel Xeon).", "r²SCAN response to a field in VASP, 4 runs (97 to 105 atoms): 1,372 to 1,665 s each on 16 vCPUs (AMD EPYC, Intel Xeon).", "r²SCAN+rVV10 force constants in VASP, 4 runs (97 to 105 atoms): 691 to 944 s each on 16 vCPUs (AMD EPYC, Intel Xeon).", "r²SCAN+rVV10 elastic constants in VASP, 5 runs (102 to 105 atoms): 721 to 1,225 s each on 16 vCPUs (AMD EPYC, Intel Xeon).", "HSE06 levels in VASP, 4 runs (97 to 105 atoms): 188 to 301 s each on 16 vCPUs (AMD EPYC, Intel Xeon).", "r²SCAN optical spectrum in VASP, 4 runs (97 to 105 atoms): 823 to 898 s each on 16 vCPUs (AMD EPYC).", "r²SCAN+rVV10 elastic constants in VASP, with no result: 1,111 s on 16 vCPUs (AMD EPYC)."]}